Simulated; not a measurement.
{"formula": "MoCr2B4", "space_group": "Immm", "property": "electric field gradients and quadrupole couplings", "method": {"name": "r²SCAN", "program": "dft", "known_error": "In our tests on 74 crystals, none a known magnet or with a U, 83 quadrupole couplings lay typically 10% from the measured ones, but small ones can be far off, and in four salts with nearly degenerate d orbitals Fe's Mössbauer splittings were mostly 1.6 to 3 times too large."}, "notes": ["The gradients are for atoms at rest. Vzz is the tensor's principal value of largest size. A coupling is the size of eQVzz/h, for the isotope's tabulated quadrupole moment Q (Stone, IAEA, INDC(NDS)-0833, 2021). A site's number counts its element's sites in the structure's order.", "The gradients are those of the magnetic state, whose order, uneven filling of the orbitals or slight distortion can give a site a gradient or an asymmetry that the structure's symmetry forbids. Where it makes a site's atoms differ, the largest is given. An NQR line leaves out the hyperfine field of that order, which would split it.", "The remaining notes are on the crystal's structure and ground state.", "r²SCAN puts the magnetic metals Cr, Fe and Co too low in energy beside many of their compounds, so one that has been made can seem unstable, most of all where that element is among its competing phases.", "r²SCAN can give a metal moments that are too large, or that the real one lacks, and can choose the wrong order."], "caution": "Some of these results are doubtful; see the notes after them.", "values": {"sites": {"Mo": {"Vzz_1e21_V_per_m2": 6.14, "asymmetry": 0.35, "isotope": "95Mo", "quadrupole_coupling_size_MHz": 3.27, "highest_NQR_line_MHz": 0.958}, "Cr": {"Vzz_1e21_V_per_m2": 2.03, "asymmetry": 0.1, "isotope": "53Cr", "quadrupole_coupling_size_MHz": 7.37, "highest_NQR_line_MHz": 3.69}, "B1": {"Vzz_1e21_V_per_m2": -0.06, "asymmetry": 0.75, "Vzz_axis": "along b", "isotope": "11B", "quadrupole_coupling_size_MHz": 0.062, "highest_NQR_line_MHz": 0.034}, "B2": {"Vzz_1e21_V_per_m2": -0.27, "asymmetry": 0.34, "Vzz_axis": "at 22° to its shortest bond (to B)", "isotope": "11B", "quadrupole_coupling_size_MHz": 0.262, "highest_NQR_line_MHz": 0.133}}}, "structure": {"cell": {"a": 2.974, "b": 3.147, "c": 13.049}, "sites": [["Mo", "2a", 0, 0, 0], ["Cr", "4j", 0.5, 0, 0.1857], ["B", "4i", 0, 0, 0.4294], ["B", "4j", 0.5, 0, 0.3557]], "relaxed_in": "r²SCAN", "starting_structure": "a calculated one from the Alexandria database"}, "ground_state": {"method": "r²SCAN", "program": "dft", "energy_above_hull_meV_per_atom": 22, "magnetic_order": "antiferromagnetic"}, "notes_on_the_results": {"notes": ["By Löwdin's projections, B1's p orbital along the axis of Vzz holds 0.91 electrons, and the two across it 0.85 each on average; B2's p orbital along the axis of Vzz holds 0.85 electrons, and the two across it 0.90 each on average. These counts move charge from anions to cations, so they compare only between sites with like neighbours, and to about 0.03 electron. In our tests an imbalance of under 0.2 electron followed the gradient poorly.", "At Mo and Cr, a coarser mesh of k-points may change the gradient by up to a quarter, or by 0.04 × 10²¹ V/m² where it is small."]}, "run_times": {"this_property": ["r²SCAN single point with electric field gradients, 2 runs (14 atoms, spin-polarised): 39 s (756 k-points) and 76 s (1,440 k-points) on 16 vCPUs (AMD EPYC).", "r²SCAN single point (14 atoms, 800 k-points, spin-polarised): 49 s on 16 vCPUs (AMD EPYC).", "Together these used 44 vCPU-minutes."]}}